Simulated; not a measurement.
{"formula": "DyCuGe", "space_group": "P6_3mc", "property": "phonon-limited electrical resistivity", "method": {"name": "Harmonic phonons and their coupling to the electrons by linear response in r²SCAN, without spin–orbit coupling, and then the Boltzmann equation, whose result our own script scales to the converged plasma energy", "program": "our DFT code", "known_error": "In our tests it gave 0.35 to 1.6 times the measured resistivities of 37 compounds, and typically 0.85 times, but no crystal in those tests has 4f moments."}, "notes": ["The mesh of phonons stands for a supercell 13 Å wide. The electrons' smearing of 0.4 eV, with which the phonons were calculated, can hide a weak charge-density wave. For the sums over the Fermi surface, the phonons and their coupling were interpolated onto a much denser mesh.", "The resistivity that is given without an axis is the inverse of the conductivity's mean over directions, the mean free path is a mean too, and the plasma energy a root mean square.", "The 4f moments of Dy, which would scatter the carriers too, are left out.", "In our tests on 20 superconductors, λ in r²SCAN was typically 1.5 times the value inferred from experiment.", "The remaining notes are on the crystal's structure and ground state.", "Dy is calculated as trivalent, with its 4f electrons held in the core, so their moment and levels are left out. Its PAW file is pslibrary's, regenerated with an added f projector that was set by agreement with VASP."], "caution": "Some of these results are doubtful; see the notes after them.", "values": {"resistivity_300K_microohm_cm": 36, "resistivity_by_axis_300K_microohm_cm": {"a": 28, "c": 91}, "resistivity_rise_300K_percent_per_K": 0.35, "resistivity_77K_microohm_cm": 6.4, "resistivity_of_8nm_wire_along_best_of_three_axes_300K_microohm_cm": 66, "current_weighted_mean_free_path_300K_nm": 17, "drude_lifetime_300K_fs": 28, "electronic_thermal_conductivity_by_wiedemann_franz_300K_W_per_m_K": 20, "plasma_energy_eV": 2.2, "plasma_energy_by_axis_eV": {"a": 2.5, "c": 1.4}, "root_mean_square_fermi_speed_1e6_m_per_s": 0.47, "states_of_both_spins_at_fermi_level_per_eV_per_atom": 0.15, "electron_phonon_coupling_lambda": 0.14, "transport_electron_phonon_coupling": 0.15, "phonon_energy_below_which_half_of_the_transport_coupling_lies_meV": 15, "phonon_energy_below_which_half_of_the_resistivity_at_77K_lies_meV": 14}, "structure": {"cell": {"a": 4.212, "c": 7.305}, "sites": [["Dy", "2a", 0, 0, 0], ["Cu", "2b", "1/3", "2/3", 0.2231], ["Ge", "2b", "1/3", "2/3", 0.7708]], "relaxed_in": "r²SCAN", "starting_structure": "a calculated one from the Materials Project"}, "ground_state": {"method": "r²SCAN", "program": "our DFT code", "energy_above_hull_meV_per_atom": 0, "magnetic_order_without_4f_moments": "none"}, "notes_on_the_results": {"notes": ["In μΩ cm, the resistivity is 1207 times the transport coupling, λ_tr, over the square of the plasma energy in eV, times 0.97 for how fully 300 K excites the phonons, and times 0.99 for the rest: the current favours the states that scatter least, and the bands change within kT of the Fermi level. The rise with temperature and the value at 77 K are by Ziman's formula, which at 77 K lay 10 to 80% above the full Boltzmann equation in our tests.", "The wire is a square one along a, the best of three directions at right angles, whose walls scatter every electron diffusely. Wires in other directions may differ: in our two tests on cubic metals, they gave up to 7% more in NiAl, and about twice as much in ReO₃.", "The mean free path isn't scaled to the converged plasma energy, and its convergence with the mesh for the Fermi surface wasn't checked. With an eighth of the points on the mesh for the Fermi surface, the resistivity comes out within 1%, and the wire's differs by 1%. The full mesh's density of states is within 3% of the converged one. The phonons' own mesh wasn't refined. At q = (0.5, 0, 0) and q = (0.5, 0, 0.5) in the reciprocal axes of the cell that is given, where a distortion would double the primitive cell, the phonons are merely interpolated, so an instability there could be missed."]}, "run_times": {"this_property": ["Our DFT code, r²SCAN single point, 2 runs (6 atoms): 9 s (144 k-points) and 11 s (1,008 k-points) on 4 vCPUs.", "Our DFT code, r²SCAN relaxation (6 atoms, 405 k-points, 3 steps): 15 s on 4 vCPUs (Intel Xeon).", "Our DFT code, r²SCAN DFPT electron–phonon coupling with its ground state, Boltzmann resistivity and Eliashberg equations (6 atoms, 486 k-points, 18-point q-mesh, 9,216-point fine k- and q-mesh): 12 min on 60 vCPUs (Intel Xeon).", "Together these used 12 vCPU-hours."]}}